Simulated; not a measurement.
{"formula": "Sr4Zn3Ga", "space_group": "Pmm2", "property": "magnetic ground state among collinear orders", "method": {"name": "r²SCAN", "program": "dft", "known_error": "On metals with no moment on V to Ni or in an f shell in our tests, it told rightly whether a magnet has a net moment or is an antiferromagnet in 4 of 7, gave moments to 7 of 18 that have no magnetic order, and made weak magnets' moments several times too large. Its competing phases and elements may have used any of our builds. Put on one zero, their energies agreed within 0.13 meV per atom in nine of ten, but about one magnetic run in fifty ended in another state."}, "notes": ["The moments are spins alone, and a site's is that within a sphere whose radius is about 0.4 of its atom's shortest bond.", "A label such as Sr2 counts that element's sites, in the structure's order.", "The polarisation is averaged over about 0.1 eV.", "This is the lowest state found from seven collinear starts."], "caution": "Some of these results are doubtful; see the notes after them.", "structure": {"cell": {"a": 4.549, "b": 4.94, "c": 11.095}, "sites": [["Sr", "1a", 0, 0, 0], ["Sr", "1b", 0, 0.5, 0.4967], ["Sr", "1c", 0.5, 0, 0.2858], ["Sr", "1d", 0.5, 0.5, 0.7909], ["Zn", "1a", 0, 0, 0.6934], ["Zn", "1b", 0, 0.5, 0.1904], ["Zn", "1c", 0.5, 0, 0.5929], ["Ga", "1d", 0.5, 0.5, 0.0927]], "relaxed_in": "r²SCAN", "starting_structure": "a calculated one from the Alexandria database"}, "values": {"magnetic_order": "ferromagnetic", "kind_of_order_is_decided_in_this_method": false, "net_moment_μB_per_formula_unit": 0.73, "magnetisation_T": 0.034, "site_moments_μB": {"Sr2": 0.04, "Sr3": 0.04, "Sr4": 0.03}, "spin_polarisation_at_fermi_level_percent": 4}, "ground_state": {"method": "r²SCAN", "program": "dft", "energy_above_hull_meV_per_atom": 14}, "notes_on_the_results": {"notes": ["Its moments are too faint for the states to be ranked, so the kind of order isn't decided.", "DFT often gives a metal weak moments that the real one lacks, so this one's may not be real."]}}